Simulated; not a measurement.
{"formula": "TlMo(AsO4)2", "space_group": "P-1", "property": "effective masses", "method": {"name": "r²SCAN+U without spin–orbit coupling or phonons, as the bare bands' conductivity masses, averaged over each edge's carriers at 300 K", "program": "The DFT code and BoltzTraP2 26.3.1"}, "notes": ["A carrier's mass is the harmonic mean over directions.", "The distance to the next band is the least at one k-point, among the states within 0.1 eV of the edge.", "A density-of-states mass is that of one band with both spins which would hold as many carriers.", "Spin–orbit coupling on its heavy atoms can change the masses markedly.", "The moments are held in their order, which a real crystal may have lost at 300 K. Another order, even of nearly the same energy, can halve or double a heavy mass.", "These masses can depend strongly on the U, and with the same U two codes differed by a quarter in one of our tests. Real carriers in such a crystal may hop as small polarons, which are left out.", "Coordinates of k are in the reciprocal axes of the conventional cell.", "The remaining notes are on the crystal's structure and ground state.", "The gap in r²SCAN+U may be too narrow, but a U on Mo or W can also open a gap in a crystal that is really a metal.", "r²SCAN+U can choose the wrong magnetic order, or give one to a crystal that really has none.", "A U can give moments to a compound with one d electron that really has none, as it does the metal SrVO₃, and VO₂, whose ions really pair.", "With a U, an order of the d orbitals can distort a crystal far more than it really does."], "caution": "Some of these results are doubtful; see the notes after them.", "values": {"electron_mass_mₑ": 3.6, "electron_masses_by_direction_mₑ": {"at 5° from b": 1.7, "at 10° from the normal to the bc plane": 5.4, "at 3° from the normal to the ab plane": 22}, "electron_density_of_states_mass_mₑ": 2.3, "effective_density_of_conduction_states_at_300_K_per_cm3": 8.6e+19, "conduction_bottom_at": "zone-boundary point k = (0.5, −0.5, 0)", "distance_to_the_next_conduction_band_of_its_spin_eV": 0.51, "distance_to_the_conduction_bottom_of_the_other_spin_eV": 0.55, "hole_mass_mₑ": 4.6, "hole_masses_by_direction_mₑ": {"at 27° from [01−1]": 2.2, "at 15° from a": 9.1, "at 15° from [111]": 12}, "hole_density_of_states_mass_mₑ": 6.5, "effective_density_of_valence_states_at_300_K_per_cm3": 4.2e+20, "valence_top_at": "near k = (−0.52, 0.31, 0.23)", "distance_to_the_next_valence_band_of_its_spin_eV": 0.34, "distance_to_the_valence_top_of_the_other_spin_eV": 0.41}, "structure": {"cell": {"a": 4.97, "b": 4.974, "c": 9.186, "alpha": 104.98, "beta": 90.13, "gamma": 119.44}, "sites": [["Tl", "1a", 0, 0, 0], ["Mo", "1f", 0.5, 0, 0.5], ["As", "2i", 0.2258, 0.468, 0.7056], ["O", "2i", 0.1324, 0.8766, 0.3572], ["O", "2i", 0.2255, 0.741, 0.6257], ["O", "2i", 0.3056, 0.5974, 0.8916], ["O", "2i", 0.4894, 0.367, 0.6255]], "relaxed_in": "r²SCAN+U (U = 2.7 eV on Mo)", "starting_structure": "a calculated one from the Alexandria database"}, "ground_state": {"method": "r²SCAN+U", "program": "dft", "energy_above_hull_meV_per_atom": 46, "magnetic_order": "ferromagnetic", "kind_of_order_is_decided_in_this_method": false}, "notes_on_the_results": {"notes": ["HSE06 puts the valence top near k = (0.25, −0.37, 0.55), so the holes' masses may differ from these.", "The remaining notes are on the crystal's structure and ground state.", "The crystal's relaxation began in space group R-3 with 12 atoms in the primitive cell, and didn't keep that symmetry.", "The magnetic order is undecided, since the lowest states are too close to rank with confidence."], "on_the_method": {"known_error": "We have no test on magnets or on bands as narrow as its electrons' and holes', whose masses depend strongly on the functional and the U, and whose real carriers often hop as small polarons."}}, "run_times": {"this_property": ["r²SCAN+U single point with band energies, 6 runs (12 atoms, 224 k-points, spin-polarised): from 33 s (bands at 288 k-points) to 84 s (bands at 146 k-points) on 16 vCPUs (Intel Xeon), summing to 4.7 min.", "BoltzTraP2, band interpolation and Boltzmann transport (12 atoms, 5 bands, 657 irreducible k-points): 17 s on 4 vCPUs (Intel Xeon).", "Together these used 76 vCPU-minutes."]}}